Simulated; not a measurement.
{"subject": "A step of wet etching: the Si–Si bond of Si(OH)F–Si on an edge of a ten-atom cage cut from silicon and capped with H, as on a (100) face, attacked in water by peracetic acid with HF, as an oxidant, with 3 further water molecules", "context": "The cluster is a free molecule that stands for one site of silicon, with no lattice to hold it. The etchant is met in mixtures of HF, H₂O₂ and acetic acid. Clusters and etchants are crossed systematically, so this needn't be a workable etch, and one step's rate isn't a film's etch rate.", "cluster_smiles": "O[Si:1]1(F)[SiH]2[SiH2][SiH]3[SiH2][SiH]([SiH2]2)[SiH2][SiH:2]1[SiH2]3", "etchant_smiles": "[OH:3][O:4]C(C)=O.F", "numbered_atoms": "1 is the centre, 2 leaves it, and 3 or an atom like it attacks, and parts from 4. Protons on N, O, S and halogens are free to move, so the names are of the starting forms.", "total_charge": 0, "method": {"search": "A learned potential (OrbMol-v2), with a correction for the solvent that we fitted to DFT, searched at random for the complexes, intermediates and saddles, with protons passing directly or by way of the other molecules. It kept only paths on which the named etchant breaks the named bond, though a water may bind the centre too, and which leave the cluster's other bonds whole. So an attack by another of the molecules, on another bond or on a capping group may be faster. Most of that search ran on a quicker network that we taught to copy the potential, which then refined the lowest. All structures are closed shells, so no path by way of radicals, or of the solid's own electrons and holes, was searched.", "structures_and_vibrations": "B3LYP-D4 in PySCF, in a C-PCM continuum of water with SMD's radii (but at least 2 Å for metals), then converged the lowest candidates, followed each saddle downhill to both its ends by relaxations in short steps, and gave the vibrations, by differences of its forces. Its basis is def2-SVP on H to F, and def2-TZVP on heavier atoms without the main groups' f functions, with diffuse functions on N, chalcogens and halogens. Every structure, vibration and energy here is from DFT or beyond. ", "energies": "Final energies are single points by PySCF, in the def2-TZVPD basis with density fitting, in SMD's continuum of water at 25 °C, with SMD18's radii for Br and I and at least 2 Å for each metal. Elements past Kr have def2's scalar-relativistic core potentials, and there is no other relativity, no spin–orbit coupling and no counterpoise correction. The second continuum is C-PCM, with 1.2 times the van der Waals radii (1.32 Å for H, and at least 2.4 Å for metals) and no surface tensions. The values in a vacuum are on the same structures. There most ions with two or more negative charges don't bind their last electrons, which only the basis holds in. CCSD(T) is a composite estimate of its basis limit in a vacuum, with ωB97M-V's solvation energy added: Hartree–Fock in quadruple zeta, MP2's correlation extrapolated from triple and quadruple zeta (both by PySCF), and Psi4's DLPNO-CCSD(T) less its local MP2 in triple zeta, with its normal cut-offs, but for a tight one on pairs and looser ones on triples. The bases are jun-cc-pV(n+d)Z for H, B to F and Al to Cl, cc-pwCVnZ for the d block, and aug-cc-pwCVnZ less its highest diffuse shell for the heavier p block, with core potentials from Cu on. The d block's outer cores and the heavier p block's d shells are correlated, and other cores are frozen. On 14 small reactions of ours, the local approximation was 0.014 eV (0.6% of their mean size) from canonical CCSD(T) on average, and at most 0.04 eV (3%), and bound every complex a little too weakly.", "charges_and_bond_orders": "Charges, Wiberg's bond orders (both in intrinsic atomic orbitals) and frontier levels are ωB97M-V's in SMD. Atoms are numbered by their lines in that point's own structure, and angles are in degrees.", "free_energies": "A free energy adds to each method's energy the zero-point and thermal terms of a rigid rotor and harmonic oscillator, with Grimme's free-rotor entropy for soft modes, at 1 mol/L. Each state is the lowest arrangement that was found for it, with no symmetry number or entropy of conformers, so values are for one bond. Changes of conformer and of hydrogen bonds, the moves of protons away from an intermediate's centre or within the reactants' and products' complexes, and a metal's uptake of water are all taken to be fast.", "barriers_and_rates": "The barrier is the largest rise in free energy along the path, from the separate reactants, their complex, or any intermediate that is reached before that rise's top. B3LYP-D4, with estimated thermal terms, judges which minima off the path are so reached. But where such a minimum seemed deep enough to raise the barrier, and its way in lay within about 30 kJ/mol of that top, ωB97M-V at 25 °C settles it for all methods. Every method's barrier is along the path that is lowest by ωB97M-V, which needn't be its own lowest. Rates are Eyring's, with no tunnelling or recrossing. The continuum is that of pure water at 25 °C at every temperature, which is a rough stand-in for a hot or concentrated bath, and its own entropy is counted in the energy. Bringing molecules together costs a gas's entropy here, so a barrier from the separate reactants probably grows too fast with temperature, by roughly 15 kJ/mol in 100 K, and these rates give no reliable activation energy."}, "known_errors": "These calculations missed their check against measurements, in every method. On 31 measured rates of molecules in water, ωB97M-V's barriers are 13 kJ/mol (17%) off on average, which is over a hundredfold in rate. It orders 49 of 53 clearly different pairs of molecules' rates rightly, but its differences are about as far off as the measured ones are large. Against 19 etch rates of Si, Ge and their compounds, each taken as one site's barrier, it's 27 kJ/mol (30%) off, and orders only 16 of 21 clear pairs rightly, so it doesn't predict selectivities. Its 22 activation energies are 30 kJ/mol (51%) too low on average. No molecule tested an oxidation, fluoride's attack on Si, or any bond of Si or Ge but Si–O, and nothing tested HfO₂, ZrO₂, a low-k film or any III–V compound but AlN. For Si–Si and Si–H bonds, ωB97M-V's barriers are 4 kJ/mol (5%) off on average against five etch rates of silicon, in baths with no oxidant. In our oxidations by peroxides, ωB97M-V is on average 14 kJ/mol (about 12% of the barrier) above CCSD(T) at 100 highest saddles whose O–O is over 1.7 Å, by up to 49, but on average level with it at 292 shorter ones. So a barrier with a long O–O is probably too high, and its choice between two mechanisms with unlike O–O lengths is unreliable. The products' complex is the lowest oxidised form that was found, which may lie further steps beyond the last saddle. In our own tests, three new searches in place of the one, with an earlier and less thorough way of following them up, moved 102 barriers by 4 kJ/mol (6%) on average, 13 of them by over 10, and by at most 26. Converging and vibrating the structures again in a triple-zeta basis on every atom moved 21 smaller cases' barriers by 1.2 kJ/mol (1.4%) on average, and by at most 4. The forces leave out the grid's response. Adding it, on a finer grid, moved 34 structures' free energies by 0.3 kJ/mol on average (0.4% of a typical barrier), and by at most 3.", "separate_reactants": {"about": "The zero of every level is the cluster alone at 1 mol/L, and the etchant together with its waters at 1 mol/L, each in the continuum. That leaves out the coming together of C₂H₄O₃ and HF from a dilute bath, whose free energy is +7 kJ/mol by ωB97M-V at 1 mol/L, from three waters round each.", "cluster": {"centre": "Si2", "centre's_charge": 1.17, "centre's_neighbours": [{"atoms": "Si2–Si11", "group": "SiH(Si)(Si), which leaves", "length_ang": 2.345, "bond_order": 0.93, "charge": -0.03}, {"atoms": "Si2–O1", "group": "OH", "length_ang": 1.651, "bond_order": 0.8, "charge": -0.89, "hydrogen_bonds_accepted": 0, "angle_from_the_leaving_atom": 107}, {"atoms": "Si2–F3", "group": "F", "length_ang": 1.641, "bond_order": 0.6, "charge": -0.59, "hydrogen_bonds_accepted": 0, "angle_from_the_leaving_atom": 108}, {"atoms": "Si2–Si4", "group": "SiH(Si)(Si)", "length_ang": 2.351, "bond_order": 0.92, "charge": -0.05, "angle_from_the_leaving_atom": 113}], "highest_filled_eV": -9.118, "lowest_empty_eV": 0.292}, "etchant_with_its_waters": {"molecules": "C₂H₄O₃ + HF + 3 H₂O", "highest_filled_eV": -11.069}}, "mechanism": "oxidation in several steps", "lowest_path_found": [{"point": "the reactants' complex", "molecules": "Si₁₀H₁₅OF + C₂H₄O₃ + HF + 3 H₂O", "free_energy_at_25_C_kJ_per_mol": {"ωB97M-V": 17.4, "PBE0-D3(BJ)": 11.3, "r²SCAN-D4": 15.2, "LC-ωPBE-D3(BJ)": 14.2, "ωB97M-V in C-PCM": 24.0}, "energy_without_thermal_terms_by_ωB97M-V_kJ_per_mol": -44.4, "centre": "Si2", "centre's_charge": 1.15, "centre's_neighbours": [{"atoms": "Si2–Si11", "group": "SiH(Si)(Si), which leaves", "length_ang": 2.352, "bond_order": 0.92, "charge": -0.04}, {"atoms": "Si2–O1", "group": "OH", "length_ang": 1.65, "bond_order": 0.78, "charge": -0.86, "hydrogen_bonds_accepted": 2, "angle_from_the_leaving_atom": 113}, {"atoms": "Si2–F3", "group": "F", "length_ang": 1.641, "bond_order": 0.6, "charge": -0.59, "hydrogen_bonds_accepted": 0, "angle_from_the_leaving_atom": 107}, {"atoms": "Si2–Si4", "group": "SiH(Si)(Si)", "length_ang": 2.348, "bond_order": 0.94, "charge": -0.03, "angle_from_the_leaving_atom": 113}]}, {"point": "saddle 1", "what": "Between the two ends of its descents, Si2–O13 forms and H43 moves from O13 to O19.", "unstable_mode_per_cm": "326i", "that_mode_mostly_changes": ["O19–H43", "O13–H43"], "free_energy_at_25_C_kJ_per_mol": {"ωB97M-V": 40.2, "PBE0-D3(BJ)": 47.2, "r²SCAN-D4": 36.6, "LC-ωPBE-D3(BJ)": 42.9, "ωB97M-V in C-PCM": 52.5}, "energy_without_thermal_terms_by_ωB97M-V_kJ_per_mol": -22.2, "note": "By ωB97M-V, with the thermal terms, it lies under a neighbouring minimum, and so is no barrier from that side.", "centre": "Si2", "centre's_charge": 1.13, "centre's_neighbours": [{"atoms": "Si2–Si11", "group": "SiH(Si)(Si), which leaves", "length_ang": 2.357, "bond_order": 0.91, "charge": -0.03}, {"atoms": "Si2–O1", "group": "OH", "length_ang": 1.697, "bond_order": 0.7, "charge": -0.83, "hydrogen_bonds_accepted": 2, "angle_from_the_leaving_atom": 121}, {"atoms": "Si2–F3", "group": "F", "length_ang": 1.7, "bond_order": 0.51, "charge": -0.63, "hydrogen_bonds_accepted": 0, "angle_from_the_leaving_atom": 96}, {"atoms": "Si2–Si4", "group": "SiH(Si)(Si)", "length_ang": 2.352, "bond_order": 0.91, "charge": -0.01, "angle_from_the_leaving_atom": 114}, {"atoms": "Si2–O13", "group": "OH(O)", "length_ang": 2.155, "bond_order": 0.27, "charge": -0.41, "hydrogen_bonds_accepted": 0, "angle_from_the_leaving_atom": 84}], "other_changing_bonds": [{"atoms": "O13–H43", "length_ang": 1.159, "bond_order": 0.47}, {"atoms": "O19–H43", "length_ang": 1.273, "bond_order": 0.37}]}, {"point": "intermediate 1", "what": "an adduct", "molecules": "Si₁₀C₂H₁₈O₄F⁻ + HF + H₃O⁺ + 2 H₂O", "free_energy_at_25_C_kJ_per_mol": {"ωB97M-V": 42.2, "PBE0-D3(BJ)": 45.2, "r²SCAN-D4": 33.3, "LC-ωPBE-D3(BJ)": 45.1, "ωB97M-V in C-PCM": 53.6}, "energy_without_thermal_terms_by_ωB97M-V_kJ_per_mol": -30.9, "centre": "Si2", "centre's_charge": 1.17, "centre's_neighbours": [{"atoms": "Si2–Si11", "group": "SiH(Si)(Si), which leaves", "length_ang": 2.372, "bond_order": 0.86, "charge": -0.03}, {"atoms": "Si2–O1", "group": "OH", "length_ang": 1.711, "bond_order": 0.67, "charge": -0.83, "hydrogen_bonds_accepted": 1, "angle_from_the_leaving_atom": 126}, {"atoms": "Si2–F3", "group": "F", "length_ang": 1.745, "bond_order": 0.45, "charge": -0.65, "hydrogen_bonds_accepted": 0, "angle_from_the_leaving_atom": 91}, {"atoms": "Si2–Si4", "group": "SiH(Si)(Si)", "length_ang": 2.356, "bond_order": 0.89, "charge": -0.03, "angle_from_the_leaving_atom": 114}, {"atoms": "Si2–O13", "group": "O(O)", "length_ang": 1.864, "bond_order": 0.46, "charge": -0.5, "hydrogen_bonds_accepted": 1, "angle_from_the_leaving_atom": 84}]}, {"point": "saddle 2", "what": "Between the two ends of its descents, H41 moves from O21 to O1.", "unstable_mode_per_cm": "475i", "that_mode_mostly_changes": ["O1–H41", "O21–H41"], "free_energy_at_25_C_kJ_per_mol": {"ωB97M-V": 38.1, "PBE0-D3(BJ)": 42.0, "r²SCAN-D4": 29.2, "LC-ωPBE-D3(BJ)": 40.9, "ωB97M-V in C-PCM": 47.8}, "energy_without_thermal_terms_by_ωB97M-V_kJ_per_mol": -19.2, "note": "By ωB97M-V, with the thermal terms, it lies under a neighbouring minimum, and so is no barrier from that side.", "centre": "Si2", "centre's_charge": 1.16, "centre's_neighbours": [{"atoms": "Si2–Si11", "group": "SiH(Si)(Si), which leaves", "length_ang": 2.365, "bond_order": 0.88, "charge": -0.01}, {"atoms": "Si2–O1", "group": "OH", "length_ang": 1.732, "bond_order": 0.62, "charge": -0.76, "hydrogen_bonds_accepted": 1, "angle_from_the_leaving_atom": 124}, {"atoms": "Si2–F3", "group": "F", "length_ang": 1.76, "bond_order": 0.43, "charge": -0.62, "hydrogen_bonds_accepted": 1, "angle_from_the_leaving_atom": 92}, {"atoms": "Si2–Si4", "group": "SiH(Si)(Si)", "length_ang": 2.355, "bond_order": 0.9, "charge": -0.03, "angle_from_the_leaving_atom": 115}, {"atoms": "Si2–O13", "group": "O(O)", "length_ang": 1.817, "bond_order": 0.51, "charge": -0.54, "hydrogen_bonds_accepted": 0, "angle_from_the_leaving_atom": 84}], "other_changing_bonds": [{"atoms": "O1–H41", "length_ang": 1.213, "bond_order": 0.4}, {"atoms": "O21–H41", "length_ang": 1.198, "bond_order": 0.43}]}, {"point": "intermediate 2", "what": "an adduct", "molecules": "Si₁₀C₂H₁₉O₄F + HF + 3 H₂O", "free_energy_at_25_C_kJ_per_mol": {"ωB97M-V": 30.5, "PBE0-D3(BJ)": 38.5, "r²SCAN-D4": 32.4, "LC-ωPBE-D3(BJ)": 33.1, "ωB97M-V in C-PCM": 33.9}, "energy_without_thermal_terms_by_ωB97M-V_kJ_per_mol": -29.5, "centre": "Si2", "centre's_charge": 1.12, "centre's_neighbours": [{"atoms": "Si2–Si11", "group": "SiH(Si)(Si), which leaves", "length_ang": 2.369, "bond_order": 0.89, "charge": -0.02}, {"atoms": "Si2–O1", "group": "OH₂", "length_ang": 1.962, "bond_order": 0.39, "charge": -0.72, "hydrogen_bonds_accepted": 0, "angle_from_the_leaving_atom": 89}, {"atoms": "Si2–F3", "group": "F", "length_ang": 1.655, "bond_order": 0.59, "charge": -0.59, "hydrogen_bonds_accepted": 0, "angle_from_the_leaving_atom": 130}, {"atoms": "Si2–Si4", "group": "SiH(Si)(Si)", "length_ang": 2.35, "bond_order": 0.91, "charge": -0.02, "angle_from_the_leaving_atom": 114}, {"atoms": "Si2–O13", "group": "O(O)", "length_ang": 1.796, "bond_order": 0.54, "charge": -0.52, "hydrogen_bonds_accepted": 0, "angle_from_the_leaving_atom": 85}], "imaginary_modes_counted_as_real_per_cm": ["11i"]}, {"point": "saddle 3", "what": "Between the two ends of its descents, Si11–O13 forms, Si2–Si11 breaks, O13–O14 breaks, H37 moves from O19 to O17, H41 moves from O1 to O21, H42 moves from F18 to O19 and H46 moves from O21 to F18.", "unstable_mode_per_cm": "449i", "that_mode_mostly_changes": ["O13–O14", "Si11–O13"], "free_energy_at_25_C_kJ_per_mol": {"ωB97M-V": 61.1, "PBE0-D3(BJ)": 51.5, "r²SCAN-D4": 24.5, "LC-ωPBE-D3(BJ)": 76.2, "ωB97M-V in C-PCM": 66.9}, "energy_without_thermal_terms_by_ωB97M-V_kJ_per_mol": 7.2, "centre": "Si2", "centre's_charge": 1.22, "centre's_neighbours": [{"atoms": "Si2–Si11", "group": "SiH(Si)(Si), which leaves", "length_ang": 2.453, "bond_order": 0.7, "charge": 0.02}, {"atoms": "Si2–O1", "group": "OH₂", "length_ang": 1.851, "bond_order": 0.46, "charge": -0.72, "hydrogen_bonds_accepted": 0, "angle_from_the_leaving_atom": 89}, {"atoms": "Si2–F3", "group": "F", "length_ang": 1.659, "bond_order": 0.57, "charge": -0.6, "hydrogen_bonds_accepted": 0, "angle_from_the_leaving_atom": 140}, {"atoms": "Si2–Si4", "group": "SiH(Si)(Si)", "length_ang": 2.343, "bond_order": 0.91, "charge": -0.04, "angle_from_the_leaving_atom": 110}, {"atoms": "Si2–O13", "group": "O(O)", "length_ang": 1.722, "bond_order": 0.64, "charge": -0.55, "hydrogen_bonds_accepted": 0, "angle_from_the_leaving_atom": 71}], "other_changing_bonds": [{"atoms": "O1–H41", "length_ang": 1.032, "bond_order": 0.64}, {"atoms": "Si11–O13", "length_ang": 2.503, "bond_order": 0.15}, {"atoms": "O13–O14", "length_ang": 1.636, "bond_order": 0.73}, {"atoms": "F18–H42", "length_ang": 1.036, "bond_order": 0.52}, {"atoms": "O19–H42", "length_ang": 1.36, "bond_order": 0.29}, {"atoms": "O21–H41", "length_ang": 1.514, "bond_order": 0.19}], "other_imaginary_modes_counted_as_real_per_cm": ["13i"]}, {"point": "the products' complex", "molecules": "Si₁₀H₁₅O₂F + C₂H₄O₂ + HF + 3 H₂O", "free_energy_at_25_C_kJ_per_mol": {"ωB97M-V": -515.7, "PBE0-D3(BJ)": -496.2, "r²SCAN-D4": -503.3, "LC-ωPBE-D3(BJ)": -509.7, "ωB97M-V in C-PCM": -511.3}, "energy_without_thermal_terms_by_ωB97M-V_kJ_per_mol": -580.5, "centre": "Si2", "centre's_charge": 1.61, "centre's_neighbours": [{"atoms": "Si2–Si11", "group": "SiH(O)(Si)(Si), which leaves", "length_ang": 3.216, "bond_order": 0, "charge": 0.7}, {"atoms": "Si2–O1", "group": "OH", "length_ang": 1.629, "bond_order": 0.79, "charge": -0.9, "hydrogen_bonds_accepted": 1}, {"atoms": "Si2–F3", "group": "F", "length_ang": 1.625, "bond_order": 0.61, "charge": -0.59, "hydrogen_bonds_accepted": 0}, {"atoms": "Si2–Si4", "group": "SiH(Si)(Si)", "length_ang": 2.333, "bond_order": 0.89, "charge": -0.08}, {"atoms": "Si2–O13", "group": "O(Si)", "length_ang": 1.619, "bond_order": 0.75, "charge": -1.0, "hydrogen_bonds_accepted": 0}]}], "barrier": {"at_25_C_kJ_per_mol": {"ωB97M-V": 61.1, "PBE0-D3(BJ)": 51.5, "r²SCAN-D4": 36.6, "LC-ωPBE-D3(BJ)": 76.2, "ωB97M-V in C-PCM": 66.9}, "range_over_the_methods_kJ_per_mol": 39.6, "that_range_as_percent_of_ωB97M-V's_barrier": 65, "by_ωB97M-V_it_runs": "from the separate reactants to saddle 3", "its_parts_by_ωB97M-V_kJ_per_mol": {"energy_in_a_vacuum": 7.1, "the_continuum": 0.2, "zero_point_energy": -0.8, "thermal_enthalpy": 2.2, "minus_T_times_entropy": 52.5}, "the_same_rise_by_the_structures'_B3LYP-D4_kJ_per_mol": 48.8}, "rates": [{"celsius": 25, "barrier_by_ωB97M-V_kJ_per_mol": 61.1, "log10_of_the_rate_per_second_with_1_mol_per_L_of_etchant_with_its_parts_together": {"ωB97M-V": 2.1, "PBE0-D3(BJ)": 3.8, "r²SCAN-D4": 6.4, "LC-ωPBE-D3(BJ)": -0.6, "ωB97M-V in C-PCM": 1.1}}, {"celsius": 80, "barrier_by_ωB97M-V_kJ_per_mol": 71.8, "log10_of_the_rate_per_second_with_1_mol_per_L_of_etchant_with_its_parts_together": {"ωB97M-V": 2.3, "PBE0-D3(BJ)": 3.7, "r²SCAN-D4": 5.7, "LC-ωPBE-D3(BJ)": 0.0, "ωB97M-V in C-PCM": 1.4}}], "another_path": {"mechanism": "oxidation in several steps", "points": ["the reactants' complex", "saddle 1", "intermediate 1", {"point": "saddle 4", "what": "Between the two ends of its descents, Si2–O14 forms, Si11–O13 forms, Si2–Si11 breaks and O13–O14 breaks.", "unstable_mode_per_cm": "451i", "that_mode_mostly_changes": ["O13–O14", "Si11–O13"], "free_energy_at_25_C_kJ_per_mol": {"ωB97M-V": 67.1, "PBE0-D3(BJ)": 58.7, "r²SCAN-D4": 25.1, "LC-ωPBE-D3(BJ)": 83.7, "ωB97M-V in C-PCM": 78.5}, "energy_without_thermal_terms_by_ωB97M-V_kJ_per_mol": -4.2, "centre": "Si2", "centre's_charge": 1.25, "centre's_neighbours": [{"atoms": "Si2–Si11", "group": "SiH(Si)(Si), which leaves", "length_ang": 2.442, "bond_order": 0.71, "charge": 0.0}, {"atoms": "Si2–O1", "group": "OH", "length_ang": 1.708, "bond_order": 0.66, "charge": -0.83, "hydrogen_bonds_accepted": 1, "angle_from_the_leaving_atom": 132}, {"atoms": "Si2–F3", "group": "F", "length_ang": 1.721, "bond_order": 0.47, "charge": -0.63, "hydrogen_bonds_accepted": 0, "angle_from_the_leaving_atom": 89}, {"atoms": "Si2–Si4", "group": "SiH(Si)(Si)", "length_ang": 2.349, "bond_order": 0.89, "charge": -0.04, "angle_from_the_leaving_atom": 111}, {"atoms": "Si2–O13", "group": "O(O)", "length_ang": 1.761, "bond_order": 0.56, "charge": -0.53, "hydrogen_bonds_accepted": 1, "angle_from_the_leaving_atom": 75}, {"atoms": "Si2–O14", "group": "O(C)(O)", "length_ang": 2.792, "bond_order": 0.05, "charge": -0.31, "hydrogen_bonds_accepted": 0, "angle_from_the_leaving_atom": 108}], "other_changing_bonds": [{"atoms": "Si11–O13", "length_ang": 2.605, "bond_order": 0.14}, {"atoms": "O13–O14", "length_ang": 1.634, "bond_order": 0.74}]}, "the products' complex"], "barrier_at_25_C_kJ_per_mol": {"ωB97M-V": 67.1, "PBE0-D3(BJ)": 58.7, "r²SCAN-D4": 36.6, "LC-ωPBE-D3(BJ)": 83.7, "ωB97M-V in C-PCM": 78.5}}, "net_reaction": {"about": "That bond's reaction with the neutral reagent, between separate molecules in the continuum with no explicit water, each at 1 mol/L but for water, which is pure. The path's own products may differ from these, as by taking up water. Against eight measured equilibria, ωB97M-V's net reactions are 28 kJ/mol (109%) too favourable for the four in which HF replaces a borate's OH, and 6 (47%) off on average for the rest.", "smiles": "CC(=O)OO + O[Si]1(F)[SiH]2[SiH2][SiH]3[SiH2][SiH]([SiH2]2)[SiH2][SiH]1[SiH2]3 >> CC(=O)O + O[Si]1(F)O[SiH]2[SiH2][SiH]3[SiH2][SiH]([SiH2]2)[SiH2][SiH]1[SiH2]3", "free_energy_at_25_C_kJ_per_mol": {"ωB97M-V": -520.3, "PBE0-D3(BJ)": -492.8, "r²SCAN-D4": -502.1, "LC-ωPBE-D3(BJ)": -510.2, "CCSD(T)": -524.7, "ωB97M-V in C-PCM": -520.4}, "energy_without_thermal_terms_by_ωB97M-V_kJ_per_mol": -526.9}, "starts_in_the_search": 6880, "series": ["A bond on an edge of a ten-atom cage cut from silicon and capped with H, as on a (100) face, in which what changes is the centre's groups", "Si(OH)F–Si on an edge of a ten-atom cage cut from silicon and capped with H, as on a (100) face with each etchant"], "structures_ang": {"the separate cluster": ["O 1.305 3.374 -0.833", "Si 0.378 2.084 -1.282", "F -0.307 2.451 -2.728", "Si 1.627 0.115 -1.586", "Si 2.592 -0.420 0.487", "Si 0.909 -0.690 2.102", "Si -0.546 -2.404 1.425", "Si -1.532 -1.852 -0.633", "Si 0.149 -1.584 -2.251", "Si -2.754 0.138 -0.391", "Si -1.330 1.868 0.309", "Si -0.308 1.303 2.346", "H 2.168 3.522 -1.252", "H 2.679 0.344 -2.618", "H 3.526 0.664 0.897", "H 3.372 -1.682 0.364", "H 1.534 -1.048 3.409", "H 0.208 -3.681 1.294", "H -1.606 -2.597 2.453", "H -2.453 -2.946 -1.059", "H -0.456 -1.234 -3.565", "H 0.896 -2.862 -2.410", "H -3.392 0.508 -1.685", "H -3.831 -0.058 0.618", "H -2.070 3.157 0.424", "H -1.351 1.124 3.393", "H 0.595 2.406 2.774"], "the reactants' complex": ["O -0.028 1.334 1.745", "Si 0.129 1.807 0.172", "F 0.859 3.277 0.192", "Si -2.029 2.050 -0.720", "Si -3.010 -0.082 -0.786", "Si -1.689 -1.518 -2.092", "Si -1.533 -0.633 -4.261", "Si -0.506 1.477 -4.193", "Si -1.823 2.919 -2.890", "Si 1.641 1.281 -3.260", "Si 1.503 0.380 -1.096", "Si 0.482 -1.729 -1.224", "O 1.361 -2.100 3.645", "O 1.921 -2.894 2.596", "C 2.930 -2.281 1.943", "C 3.527 -3.190 0.914", "O 3.300 -1.148 2.183", "F -2.847 -0.237 4.164", "O -0.838 -1.290 2.517", "O 2.019 1.027 3.290", "O -2.165 1.936 3.334", "H 0.794 1.238 2.339", "H -2.815 2.966 0.156", "H -4.365 0.021 -1.396", "H -3.163 -0.610 0.595", "H -2.330 -2.865 -2.147", "H -0.738 -1.553 -5.121", "H -2.893 -0.507 -4.857", "H -0.395 2.028 -5.575", "H -1.203 4.271 -2.829", "H -3.173 3.056 -3.502", "H 2.295 2.619 -3.211", "H 2.474 0.393 -4.118", "H 2.856 0.287 -0.479", "H 0.454 -2.375 0.113", "H 1.282 -2.593 -2.136", "H -0.615 -0.413 2.143", "H 4.533 -3.478 1.258", "H 2.921 -4.089 0.756", "H 3.636 -2.628 -0.025", "H -1.385 1.774 2.745", "H -1.560 -1.099 3.148", "H 0.485 -1.791 3.226", "H 2.674 1.732 3.171", "H 2.467 0.203 2.986", "H -2.842 2.341 2.767", "H -2.596 0.686 3.819"], "saddle 1": ["O 1.094 1.075 2.092", "Si 1.020 0.927 0.404", "F 2.234 2.088 0.144", "Si -0.629 2.009 -0.878", "Si -2.113 0.529 -1.929", "Si -0.921 -1.148 -3.058", "Si 0.316 -0.090 -4.753", "Si 1.816 1.441 -3.793", "Si 0.580 3.051 -2.604", "Si 3.296 0.214 -2.441", "Si 2.106 -0.843 -0.713", "Si 0.579 -2.331 -1.692", "O -0.441 -0.588 0.872", "O -1.560 0.022 1.540", "C -2.647 -0.786 1.610", "C -3.788 -0.045 2.239", "O -2.657 -1.925 1.201", "F -1.288 -1.538 4.510", "O 0.272 -2.303 2.442", "O 2.477 -1.091 3.303", "O -0.503 0.730 4.295", "H 1.620 1.845 2.368", "H -1.371 3.030 -0.084", "H -2.887 1.291 -2.951", "H -3.102 -0.055 -0.988", "H -1.884 -2.105 -3.679", "H 1.068 -1.103 -5.546", "H -0.611 0.617 -5.682", "H 2.590 2.114 -4.878", "H 1.486 4.106 -2.072", "H -0.351 3.707 -3.566", "H 4.358 1.095 -1.884", "H 3.964 -0.805 -3.301", "H 3.044 -1.565 0.195", "H -0.142 -3.139 -0.674", "H 1.325 -3.281 -2.566", "H 1.156 -1.984 2.786", "H -4.346 -0.734 2.886", "H -3.445 0.829 2.806", "H -4.454 0.292 1.428", "H 0.006 0.827 3.451", "H -0.341 -2.205 3.206", "H -0.092 -1.412 1.609", "H 2.125 -0.254 2.932", "H 3.268 -1.286 2.777", "H -1.254 1.339 4.215", "H -0.975 -0.563 4.420"], "intermediate 1": ["O 1.212 1.351 2.039", "Si 1.088 0.827 0.415", "F 2.442 1.853 0.013", "Si -0.356 1.930 -1.084", "Si -1.882 0.430 -2.043", "Si -0.745 -1.402 -2.979", "Si 0.616 -0.563 -4.701", "Si 2.172 0.952 -3.807", "Si 0.984 2.733 -2.836", "Si 3.508 -0.227 -2.274", "Si 2.181 -1.057 -0.525", "Si 0.654 -2.554 -1.480", "O -0.181 -0.421 0.967", "O -1.321 0.255 1.587", "C -2.409 -0.506 1.766", "C -2.394 -1.937 1.350", "O -3.359 0.061 2.295", "F -0.288 -0.992 4.918", "O 0.764 -1.924 3.001", "O -2.568 2.300 3.700", "O -0.205 1.483 4.152", "H 1.896 2.029 2.155", "H -1.096 3.069 -0.461", "H -2.629 1.097 -3.149", "H -2.897 -0.032 -1.058", "H -1.738 -2.353 -3.562", "H 1.328 -1.684 -5.379", "H -0.228 0.116 -5.726", "H 3.032 1.471 -4.913", "H 1.929 3.781 -2.361", "H 0.150 3.351 -3.908", "H 4.604 0.640 -1.760", "H 4.153 -1.351 -3.016", "H 3.043 -1.769 0.465", "H -0.142 -3.270 -0.449", "H 1.376 -3.594 -2.271", "H 0.504 -2.847 2.846", "H -2.068 -2.037 0.308", "H -1.673 -2.488 1.970", "H -3.398 -2.356 1.483", "H 0.317 1.416 3.267", "H 0.165 -1.445 4.077", "H 0.429 -1.408 2.218", "H -2.952 1.585 3.137", "H -2.573 3.097 3.146", "H -1.162 1.835 3.956", "H -0.283 0.552 4.511"], "saddle 2": ["O 1.079 0.118 2.339", "Si 0.740 0.152 0.642", "F 2.145 1.199 0.473", "Si -0.698 1.770 -0.285", "Si -2.422 0.672 -1.441", "Si -1.527 -0.842 -3.000", "Si -0.257 0.392 -4.544", "Si 1.498 1.487 -3.430", "Si 0.558 2.968 -1.864", "Si 2.863 -0.163 -2.460", "Si 1.621 -1.407 -0.904", "Si -0.122 -2.470 -2.054", "O -0.554 -1.102 0.870", "O -1.633 -0.602 1.718", "C -2.571 -1.521 1.949", "C -3.732 -0.937 2.695", "O -2.485 -2.683 1.581", "F 0.536 -2.072 3.753", "O -0.071 -3.827 2.220", "O 2.768 3.468 1.805", "O 2.002 1.871 3.713", "H 0.772 -0.659 2.869", "H -1.270 2.715 0.720", "H -3.240 1.659 -2.204", "H -3.350 -0.034 -0.517", "H -2.647 -1.514 -3.726", "H 0.296 -0.514 -5.591", "H -1.125 1.391 -5.230", "H 2.297 2.261 -4.426", "H 1.631 3.763 -1.205", "H -0.299 3.931 -2.616", "H 4.056 0.458 -1.821", "H 3.361 -1.040 -3.560", "H 2.499 -2.413 -0.235", "H -0.888 -3.388 -1.169", "H 0.417 -3.294 -3.177", "H -0.893 -3.475 1.802", "H -4.581 -0.873 1.996", "H -4.009 -1.617 3.512", "H -3.509 0.064 3.085", "H 1.543 0.998 3.034", "H 0.298 -2.832 3.098", "H 0.583 -3.881 1.504", "H 2.557 2.775 1.142", "H 2.167 4.203 1.606", "H 2.295 2.598 3.068", "H 1.294 2.248 4.263"], "intermediate 2": ["O 1.760 1.145 0.755", "Si 0.007 0.265 0.717", "F -0.066 0.639 2.328", "Si -0.862 1.864 -0.770", "Si -2.471 0.791 -2.101", "Si -1.519 -1.063 -3.184", "Si 0.211 -0.284 -4.567", "Si 1.854 0.774 -3.263", "Si 0.858 2.607 -2.184", "Si 2.719 -0.821 -1.771", "Si 1.013 -1.593 -0.355", "Si -0.602 -2.636 -1.698", "O -1.444 -0.785 0.855", "O -2.582 -0.060 1.396", "C -2.949 -0.473 2.615", "C -4.115 0.323 3.120", "O -2.400 -1.371 3.228", "F 1.830 -1.749 3.856", "O -0.163 -2.873 3.095", "O 1.598 3.643 1.572", "O 3.414 -0.254 2.214", "H 1.749 2.091 1.094", "H -1.471 3.023 -0.056", "H -2.959 1.729 -3.153", "H -3.651 0.376 -1.297", "H -2.557 -1.726 -4.029", "H 0.816 -1.422 -5.316", "H -0.335 0.676 -5.568", "H 2.949 1.259 -4.155", "H 1.876 3.388 -1.429", "H 0.299 3.506 -3.234", "H 3.859 -0.262 -0.996", "H 3.244 -1.960 -2.578", "H 1.568 -2.569 0.627", "H -1.664 -3.281 -0.880", "H 0.038 -3.705 -2.518", "H -0.951 -2.280 3.000", "H -4.881 -0.373 3.491", "H -3.764 0.931 3.969", "H -4.533 0.978 2.347", "H 2.442 0.643 1.307", "H 0.980 -2.204 3.508", "H -0.025 -3.283 2.227", "H 2.059 3.830 2.405", "H 2.004 4.238 0.921", "H 2.870 -0.839 2.787", "H 3.949 -0.854 1.670"], "saddle 3": ["O 1.760 1.047 0.856", "Si 0.013 0.450 0.723", "F -0.256 1.045 2.247", "Si -0.761 1.983 -0.871", "Si -2.435 0.962 -2.158", "Si -1.595 -0.934 -3.258", "Si 0.195 -0.269 -4.626", "Si 1.896 0.678 -3.311", "Si 1.018 2.592 -2.274", "Si 2.614 -0.925 -1.753", "Si 0.816 -1.586 -0.383", "Si -0.791 -2.564 -1.770", "O -1.203 -0.764 0.845", "O -2.645 -0.235 1.407", "C -2.919 -0.650 2.621", "C -4.235 -0.105 3.120", "O -2.208 -1.384 3.303", "F 1.877 -1.246 4.226", "O 0.149 -2.604 3.269", "O 2.054 3.517 1.577", "O 3.415 -0.336 2.208", "H 1.875 2.013 1.156", "H -1.306 3.199 -0.199", "H -2.914 1.922 -3.194", "H -3.604 0.598 -1.313", "H -2.670 -1.522 -4.111", "H 0.726 -1.447 -5.369", "H -0.273 0.727 -5.631", "H 3.041 1.065 -4.187", "H 2.072 3.299 -1.495", "H 0.539 3.526 -3.332", "H 3.753 -0.408 -0.949", "H 3.102 -2.115 -2.510", "H 1.320 -2.581 0.611", "H -1.901 -3.154 -0.975", "H -0.187 -3.658 -2.584", "H -0.708 -2.109 3.157", "H -4.815 -0.931 3.556", "H -4.014 0.621 3.918", "H -4.809 0.388 2.327", "H 2.440 0.479 1.385", "H 1.119 -1.817 3.810", "H 0.426 -2.868 2.377", "H 1.297 3.838 2.095", "H 2.068 4.077 0.783", "H 2.910 -0.716 2.964", "H 3.755 -1.096 1.710"], "the products' complex": ["O 0.588 2.400 1.839", "Si 1.480 2.282 0.482", "F 2.649 3.403 0.627", "Si 0.327 2.643 -1.514", "Si -1.420 1.095 -1.758", "Si -0.644 -1.101 -2.033", "Si 0.653 -1.128 -3.991", "Si 2.522 0.270 -3.726", "Si 1.831 2.477 -3.311", "Si 3.851 -0.587 -1.991", "Si 2.634 -0.684 0.016", "Si 0.645 -1.908 -0.244", "O 2.269 0.867 0.482", "O -2.702 -2.333 2.046", "C -2.904 -1.054 1.829", "C -4.053 -0.762 0.914", "O -2.194 -0.173 2.324", "F 1.555 -1.721 3.608", "O -0.766 -3.182 3.560", "O -2.017 2.542 1.928", "O 0.209 0.242 3.518", "H -0.415 2.528 1.812", "H -0.239 4.021 -1.464", "H -2.172 1.462 -2.992", "H -2.351 1.205 -0.608", "H -1.831 -1.989 -2.209", "H 1.113 -2.514 -4.286", "H -0.169 -0.661 -5.142", "H 3.319 0.275 -4.987", "H 3.015 3.342 -3.052", "H 1.149 2.991 -4.531", "H 5.070 0.250 -1.807", "H 4.282 -1.966 -2.354", "H 3.467 -1.278 1.094", "H -0.137 -1.880 1.014", "H 1.011 -3.321 -0.543", "H -1.909 -2.534 2.649", "H -4.291 0.308 0.920", "H -3.766 -1.065 -0.107", "H -4.929 -1.359 1.203", "H 0.515 0.990 2.953", "H 0.099 -2.717 3.570", "H -1.036 -3.239 4.490", "H -2.227 1.581 1.994", "H -2.437 2.840 1.107", "H 1.014 -0.831 3.540", "H -0.659 -0.026 3.129"], "saddle 4": ["O 1.141 1.509 2.019", "Si 1.086 0.870 0.436", "F 2.545 1.698 0.052", "Si -0.289 1.992 -1.103", "Si -1.877 0.526 -2.014", "Si -0.839 -1.320 -3.032", "Si 0.560 -0.503 -4.734", "Si 2.199 0.896 -3.799", "Si 1.096 2.737 -2.842", "Si 3.435 -0.356 -2.240", "Si 2.032 -1.163 -0.529", "Si 0.519 -2.591 -1.596", "O -0.001 -0.427 0.922", "O -1.315 0.179 1.681", "C -2.322 -0.655 1.835", "C -2.225 -2.062 1.342", "O -3.322 -0.200 2.402", "F -0.211 -0.791 4.979", "O 0.894 -1.785 3.119", "O -2.749 2.169 3.658", "O -0.307 1.652 4.117", "H 1.813 2.199 2.131", "H -0.988 3.158 -0.484", "H -2.659 1.229 -3.073", "H -2.851 0.076 -0.983", "H -1.885 -2.197 -3.637", "H 1.204 -1.641 -5.449", "H -0.243 0.260 -5.733", "H 3.113 1.366 -4.882", "H 2.087 3.730 -2.341", "H 0.305 3.406 -3.915", "H 4.566 0.444 -1.698", "H 4.026 -1.515 -2.973", "H 2.850 -1.911 0.471", "H -0.292 -3.378 -0.632", "H 1.262 -3.568 -2.445", "H 0.664 -2.722 3.008", "H -2.083 -2.060 0.253", "H -1.352 -2.561 1.782", "H -3.143 -2.601 1.598", "H 0.218 1.582 3.236", "H 0.262 -1.263 4.164", "H 0.582 -1.327 2.295", "H -3.049 1.370 3.154", "H -2.860 2.917 3.050", "H -1.297 1.895 3.909", "H -0.301 0.736 4.520"]}, "run_times": ["search by a learned potential (OrbMol-v2) plus a model of solvation (47 atoms): 1,801 s on 32 vCPUs (AMD EPYC).", "convergence of saddles, with the descents to their ends, by B3LYP-D4 in C-PCM water, in PySCF, 4 runs (47 atoms): 4,410 to 8,396 s each on 32 vCPUs (AMD EPYC, Intel Xeon).", "relaxation of the lowest candidates by B3LYP-D4 in C-PCM water, in PySCF, 6 runs (47 atoms): 157 to 2,390 s each on 32 vCPUs (AMD EPYC).", "vibrations by B3LYP-D4 in C-PCM water, in PySCF, 38 runs (27 to 47 atoms): 934 to 3,852 s each on 32 vCPUs (AMD EPYC, Intel Xeon).", "def2-TZVPD single points in PySCF, in four functionals in SMD water, and in ωB97M-V also in C-PCM and a vacuum, 9 runs (47 atoms): 820 to 1,483 s each on 32 vCPUs (AMD EPYC, Intel Xeon).", "search by a learned potential (OrbMol-v2) plus a model of solvation, 3 runs (20 to 28 atoms): 46 to 1,059 s each on 16 vCPUs (AMD EPYC, Intel Xeon).", "relaxation of the lowest candidates by B3LYP-D4 in C-PCM water, in PySCF, 2 runs (27 to 28 atoms): 264 to 697 s each on 16 vCPUs (AMD EPYC).", "relaxation of the lowest candidates by B3LYP-D4 in C-PCM water, in PySCF, 3 runs (8 to 20 atoms): 30 to 468 s each on 4 vCPUs (AMD EPYC).", "vibrations by B3LYP-D4 in C-PCM water, in PySCF (20 atoms): 291 s on 16 vCPUs (AMD EPYC).", "search by a learned potential (OrbMol-v2) plus a model of solvation, 2 runs (8 to 9 atoms): 22 to 279 s each on 4 vCPUs (AMD EPYC).", "vibrations by B3LYP-D4 in C-PCM water, in PySCF, 2 runs (8 to 9 atoms): 50 to 58 s each on 4 vCPUs (AMD EPYC).", "def2-TZVPD single points in PySCF, in four functionals in SMD water, and in ωB97M-V also in C-PCM and a vacuum, 2 runs (27 to 28 atoms): 542 to 687 s each on 8 vCPUs (AMD EPYC, Intel Xeon).", "def2-TZVPD single points in PySCF, in four functionals in SMD water, and in ωB97M-V also in C-PCM and a vacuum, 3 runs (8 to 20 atoms): 44 to 372 s each on 4 vCPUs (AMD EPYC)."]}